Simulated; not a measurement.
{"formula": "Y2Rh5GeB2", "space_group": "P4/mbm", "property": "relaxed structure and formation energy", "method": {"name": "r²SCAN", "program": "dft", "known_error": "On alloys and other crystals with few anions or none in our tests, it missed measured formation enthalpies by 0.05 eV per atom and volumes by 1.5% on average. Its competing phases and elements may have used any of our builds. Put on one zero, their energies agreed within 0.13 meV per atom in nine of ten, but about one magnetic run in fifty ended in another state."}, "notes": ["A learned potential took the relaxation's first steps, and DFT finished it. No distortion of lower symmetry was looked for, except any that an order of spins or orbitals brings, so the crystal may be unstable against one.", "The hull is built from a list of measured and predicted phases of these elements, in the same method. Most of those were relaxed by a learned potential and then loosely by DFT, which in a few left the potential's cell as it was.", "In our tests the cohesive energies of 22 transition metals missed by 0.4 eV per atom on average, and a compound carries its elements' errors in proportion.", "The states at the Fermi level are averaged over about 0.1 eV.", "A label such as Rh1 counts that element's sites, in the structure's order.", "Our list of phases has no other structure of this formula, so none was compared."], "structure": {"cell": {"a": 9.349, "c": 3.236}, "sites": [["Y", "4g", 0.1757, 0.6757, 0], ["Rh", "2c", 0, 0.5, 0.5], ["Rh", "8j", 0.0698, 0.2182, 0.5], ["Ge", "2a", 0, 0, 0], ["B", "4g", 0.3784, 0.8784, 0]], "relaxed_in": "r²SCAN", "before_relaxation": {"source": "a calculated one from the Alexandria database", "space_group": "P4/mbm", "cell": {"a": 9.424, "c": 3.257}, "sites": [["Y", "4g", 0.1757, 0.6757, 0], ["Rh", "2c", 0, 0.5, 0.5], ["Rh", "8j", 0.0698, 0.2179, 0.5], ["Ge", "2a", 0, 0, 0], ["B", "4g", 0.379, 0.879, 0]]}}, "values": {"formation_energy_eV_per_atom": -0.843, "energy_above_hull_meV_per_atom": 17, "cohesive_energy_eV_per_atom": 6.01, "band_gap_eV": 0.0, "states_at_fermi_level_per_eV_per_atom": 0.19, "unenhanced_sommerfeld_coefficient_mJ_per_K2_per_mol_of_atoms": 0.45, "density_g_per_cm3": 9.24, "volume_Å3_per_atom": 14.14, "magnetic_order": "none", "dimensions_of_bonding": 3, "is_polar": false, "nearest_neighbours_Å": {"Rh–B": 2.26, "Rh–Ge": 2.68, "Y–B": 2.68}, "neighbours": {"Y": "3 B (1 at 2.68 and 2 at 2.83 Å), 10 Rh (2 at 2.83, 4 at 2.90 and 4 at 2.98 Å) and 2 Y at 3.24 Å", "Rh1": "4 B at 2.28 Å, 4 Rh at 2.71 Å and 4 Y at 2.83 Å", "Rh2": "2 B at 2.26 Å (92° apart), 2 Ge at 2.68 Å, 4 Rh (1 at 2.71, 1 at 2.80 and 2 at 3.03 Å) and 4 Y (2 at 2.90 and 2 at 2.98 Å)", "Ge": "8 Rh at 2.68 Å [cube]", "B": "6 Rh (4 at 2.26 and 2 at 2.28 Å) and 3 Y (1 at 2.68 and 2 at 2.83 Å)"}, "shortest_distances_of_other_pairs_Å": {"Ge–Ge": 3.24, "Y–Ge": 3.45}, "lowest_mixture_of_other_formulas": [{"formula": "Y3Rh8B6", "space_group": "Fmmm", "share_of_atoms": 0.349, "formation_energy_eV_per_atom": -0.787, "structure_is_from": "our own calculations"}, {"formula": "YRh3B", "space_group": "Pm-3m", "share_of_atoms": 0.346, "formation_energy_eV_per_atom": -0.828, "structure_is_from": "the Materials Project"}, {"formula": "Y4Rh7Ge6", "space_group": "Im-3m", "share_of_atoms": 0.283, "formation_energy_eV_per_atom": -1.001, "structure_is_by_analogy": true}, {"formula": "Y2Rh9B6", "space_group": "P6/mmm", "share_of_atoms": 0.022, "formation_energy_eV_per_atom": -0.702, "structure_is_from": "the Materials Project"}], "energy_above_that_mixture_meV_per_atom": 17}, "notes_on_the_results": {"notes": ["The formation energy is relative to hcp Y (ferromagnetic in r²SCAN, unlike the real metal; the moments lower that metal by about 40 meV per Y atom), fcc Rh, diamond Ge and α-rhombohedral B.", "No lower state came from starting with parallel spins.", "Its electrons could fill whole bands, but these overlap the next by at least 1.62 eV."]}, "run_times": {"relaxation_and_ground_state": ["The learned potential PET-MAD, first guess at the structure, which DFT may not use (20 atoms): 14 s on 4 vCPUs (AMD EPYC).", "r²SCAN single point, 4 runs (20 atoms): from 11 s (108 k-points, light settings) to 27 s (32 k-points, spin-polarised) on 4 vCPUs, summing to 75 s.", "r²SCAN single point (20 atoms, 324 k-points): 43 s on 16 vCPUs (Intel Xeon).", "r²SCAN relaxation (20 atoms, 126 k-points, 5 steps): 21 s on 16 vCPUs (Intel Xeon).", "r²SCAN single point with band energies (20 atoms, 144 k-points, bands at 108 k-points): 61 s on 16 vCPUs (Intel Xeon).", "Together these used 39 vCPU-minutes."]}}